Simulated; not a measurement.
{"molecule": "Mn(OAc)2", "what": "The cross section and rate for the ionisation of bis(acetato)manganese by electrons, with its polarisability, in the gas", "formula": "C4H6MnO4", "ligands": {"OAc": "acetato"}, "about": "Each species is calculated as one molecule in vacuum, in its lowest form found. Molecules are chosen to fill series, and some have never been made.", "series": ["The ions of M(OAc)2, in the gas", "The ions of MnX2, in the gas"], "method": {"structure": "The lowest form found of the neutral, a sextet, from starts that the learned potential OrbMol-v2 proposed. It was relaxed in ωB97X-D3(BJ), in PySCF.", "cross_section": "The binary-encounter-Bethe (BEB) model of Kim and Rudd (Phys. Rev. A 50, 3954), a formula with no fitted constant, on the binding and kinetic energies of Hartree–Fock orbitals from PySCF 2.15.1. Those are in def2-TZVP. The level with the largest share (93%) of the orbital that ωB97X-D3(BJ)'s ion lacks is moved to ωB97M-V's vertical ionisation energy, as is any that lies above that, and the others keep Hartree–Fock's energies, which are often too deep. The rates depend strongly on those levels, so they're rougher than the peak. It's the total over all the ions that a collision gives, but leaves out excitation followed by autoionisation. Orbitals of like energies are listed together. Atoms beyond Ne have that basis uncontracted, and SBKJC core potentials, after Huo and Kim (Chem. Phys. Lett. 319, 576). Ionisation from those cores is left out.", "on_G₀W₀'s_levels": "The same sum, on ωB97X-D3(BJ)'s orbitals in that basis, with their binding energies from PySCF's G₀W₀ (density-fitted, by analytic continuation), and with no level moved. Each estimates a band of the photoelectron spectrum, without spin–orbit coupling, though beyond about 20 eV a real band often breaks up into satellites. Levels that DFT puts deeper than 40 eV only keep DFT's energies, and are marked so. A level's make-up is Löwdin's, in the free atoms' orbitals. Each spin has levels of its own, which only roughly stand for the ion's multiplets.", "dipole_and_polarisability": "ωB97M-V without its VV10 term, in PySCF, with all electrons in x2c-TZVPPall and diffuse functions. The polarisability is the electronic part alone, from the dipole in small static fields."}, "checks_against_measurements": ["On 1 measured peak cross section of a transition metal's compound, BEB on Hartree–Fock's levels is off by 0.30 Å² (2.0%), but that is too few to judge. BEB on G₀W₀'s levels is off by 9.7%.", "The rates, and the cross sections away from the peak, aren't checked.", "On 23 measured first photoelectron bands of transition metals' compounds (mostly closed shells), G₀W₀ is off by a mean of 0.25 eV (2.6%) and at most 0.7 eV, which passes the limit of 5% that was set beforehand. Their deeper levels aren't checked.", "On 16 measured polarisabilities (of hydrides, halides, three metallocenes and OsO4), ωB97M-V is off by a mean of 0.31 Å³ (3.6%), which passes the limit of 6% that was set beforehand, as do its trends. It had no case like this one, so this counts as unchecked."], "doubts": ["Some of these results are doubtful; see the notes after them."], "vertical_ionisation_energy_eV": {"ωB97M-V": 9.73, "PBE0-D3(BJ)": 9.38, "r²SCAN-D4": 8.83, "B2GP-PLYP-D3(BJ)": 9.93}, "Hartree–Fock_orbitals_[binding_eV,kinetic_eV,electrons]": [[12.1, 87.3, 2, "moved to the ionisation energy"], [12.4, 63.0, 3], [12.5, 60.0, 1], [12.9, 63.3, 4], [13.4, 56.2, 2], [14.8, 48.2, 2], [14.9, 36.2, 2], [15.4, 35.6, 4], [15.8, 142.2, 1], [16.3, 99.7, 2], [16.9, 167.4, 2], [17.3, 36.6, 2], [17.6, 48.8, 2], [18.2, 54.7, 2], [18.3, 48.1, 3], [19.0, 73.3, 1], [19.0, 88.7, 2], [20.7, 59.5, 4], [27.5, 38.8, 4], [35.8, 77.0, 4], [39.1, 67.1, 4], [60.1, 91.6, 3], [74.7, 94.5, 3], [99.0, 50.1, 1], [111.2, 51.0, 1], [307.9, 436.0, 8], [559.1, 794.4, 8]], "BEB_cross_section_Å²": {"10 eV": 0.0176, "12 eV": 0.161, "15 eV": 0.928, "20 eV": 3.63, "30 eV": 8.78, "50 eV": 13.9, "70 eV": 15.7, "100 eV": 16.2, "200 eV": 14.0, "500 eV": 8.88, "1000 eV": 5.56}, "its_peak": {"eV": 95, "Å²": 16.2}, "BEB_rate_coefficient_for_Maxwellian_electrons_m³_per_s": {"kT = 2 eV": {"value": 1.6e-16, "with_the_methods'_highest_and_lowest_ionisation_energies": [1.5e-16, 2.1e-16]}, "kT = 3 eV": {"value": 1.6e-15, "with_the_methods'_highest_and_lowest_ionisation_energies": [1.6e-15, 1.9e-15]}, "kT = 5 eV": {"value": 1.3e-14, "with_the_methods'_highest_and_lowest_ionisation_energies": [1.3e-14, 1.4e-14]}, "kT = 10 eV": {"value": 8.5e-14, "with_the_methods'_highest_and_lowest_ionisation_energies": [8.5e-14, 8.8e-14]}}, "on_G₀W₀'s_levels": {"G₀W₀_levels_[binding_eV,kinetic_eV,electrons,make-up]": [[10.0, 115.7, 2, "64% O 2p, 32% Mn 3d"], [11.0, 91.1, 1, "82% O 2p"], [11.3, 65.7, 5, "96% O 2p"], [11.3, 87.5, 1, "59% O 2p, 20% Mn 3d"], [11.6, 60.9, 1, "72% O 2p"], [11.6, 127.4, 1, "59% Mn 3d, 25% O 2p"], [12.2, 54.7, 1, "59% O 2p, 23% C 2p"], [12.7, 114.0, 2, "45% O 2p, 43% Mn 3d"], [12.8, 88.3, 1, "34% O 2p, 29% Mn 3d"], [13.0, 146.4, 2, "80% Mn 3d"], [13.9, 37.4, 2, "43% C 2p, 29% O 2p"], [14.2, 46.1, 2, "40% C 2p, 25% O 2p"], [14.6, 37.7, 4, "48% C 2p, 31% H 1s"], [16.1, 37.9, 4, "49% C 2p, 36% O 2p"], [16.3, 51.9, 5, "50% O 2p, 29% C 2p"], [16.6, 60.1, 3, "51% O 2p, 21% C 2p"], [18.5, 57.6, 4, "36% O 2p"], [24.3, 39.6, 4, "48% C 2s, 24% H 1s"], [30.2, 78.3, 4, "68% O 2s, 28% C 2p"], [33.3, 67.4, 4, "54% O 2s, 26% C 2s"], [55.3, 91.7, 3, "100% Mn 3p", "DFT's"], [61.9, 93.9, 3, "100% Mn 3p", "DFT's"], [88.2, 50.0, 1, "99% Mn 3s", "DFT's"], [94.3, 50.9, 1, "99% Mn 3s", "DFT's"], [281.6, 435.5, 8, "99% C 1s", "DFT's"], [522.9, 793.8, 8, "100% O 1s", "DFT's"]], "BEB_cross_section_Å²": {"12 eV": 0.275, "15 eV": 1.6, "20 eV": 5.19, "30 eV": 11.0, "50 eV": 16.6, "70 eV": 18.5, "100 eV": 18.9, "200 eV": 16.2, "500 eV": 10.2, "1000 eV": 6.34}, "its_peak": {"eV": 92, "Å²": 18.9}, "BEB_rate_coefficient_for_Maxwellian_electrons_m³_per_s": {"kT = 2 eV": 2.4e-16, "kT = 3 eV": 2.4e-15, "kT = 5 eV": 1.8e-14, "kT = 10 eV": 1.1e-13}, "agreement": "Its first level, at 10.03 eV, is 3% above ωB97M-V's vertical ionisation energy. Its peak is 17% above that on Hartree–Fock's levels, and its rate at kT = 3 eV is 48% above theirs."}, "in_ωB97M-V": {"dipole_moment_D": 0.12, "mean_polarisability_Å³": 12.3}, "atoms_in_ωB97X-D3(BJ)_Å": "Mn 0.000 0.000 0.000; O 0.530 1.944 0.605; C -0.229 1.809 1.619; C -0.402 2.930 2.606; O -0.862 0.715 1.777; H -0.424 2.529 3.628; H -1.375 3.409 2.414; H 0.394 3.676 2.493; O 1.005 -1.740 -0.623; C 0.222 -1.804 -1.625; C 0.333 -2.931 -2.614; O -0.677 -0.913 -1.767; H 0.104 -2.570 -3.626; H 1.329 -3.388 -2.572; H -0.419 -3.692 -2.350", "notes_on_the_results": {"doubts": ["In the reference determinant of B2GP-PLYP-D3(BJ), Mn(OAc)2⁺ at the neutral's structure is a mixture of spins (⟨S²⟩ is 6.77, against 6.00 for a pure quintet), which makes B2GP-PLYP-D3(BJ) less sure."]}, "run_times": ["ωB97X-D3(BJ) relaxations of a neutral species, with its vibrations, and its single points in four functionals and with spin–orbit coupling, and its ions at that structure, its Hartree–Fock orbitals and its dipole in small fields, in PySCF (15 atoms): 1,467 s on 8 vCPUs (AMD EPYC).", "ωB97X-D3(BJ) single points of a neutral and its cation, with the neutral's Hartree–Fock orbitals and G0W0 levels, in PySCF (15 atoms): 339 s on 8 vCPUs (AMD EPYC)."]}